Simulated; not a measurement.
{"formula": "Mg2Ag7InSb2", "space_group": "Cmmm", "property": "plasma frequency and Fermi velocity", "method": {"name": "r²SCAN", "program": "The DFT code and BoltzTraP2 26.3.1", "known_error": "In our tests on 28 metals, its plasma frequencies missed the measured ones by 13% in the median and were mostly too high, most of all in the magnets Fe and FeSn, at 1.7 and 2.6 times the measured."}, "notes": ["BoltzTraP2 interpolated the bands from 1060 irreducible k-points. The sums over the Fermi surface are at 300 K, without spin–orbit coupling. The plasma frequency is Drude's, unscreened. All electrons are taken to have one mean free path λ, which isn't calculated. Correlations that make electrons heavier are left out."], "structure": {"cell": {"a": 5.917, "b": 6.071, "c": 13.316}, "sites": [["Mg", "4k", 0, 0, 0.3156], ["Ag", "2a", 0, 0, 0], ["Ag", "4h", 0.2411, 0, 0.5], ["Ag", "8m", 0.25, 0.25, 0.1559], ["In", "2b", 0.5, 0, 0], ["Sb", "4l", 0, 0.5, 0.3146]], "relaxed_in": "r²SCAN", "starting_structure": "a calculated one from the Alexandria database"}, "values": {"plasma_frequency_eV": 3.98, "rms_fermi_velocity_1e5_m_per_s": 7.82, "resistivity_times_mean_free_path_1e-16_ohm_m2": 26.8, "lowest_plasma_frequency_eV": 3.12, "highest_plasma_frequency_eV": 4.4, "resistivity_times_mean_free_path_along_best_axis_1e-16_ohm_m2": 23.1, "resistivity_times_mean_free_path_along_worst_axis_1e-16_ohm_m2": 36.6}, "ground_state": {"method": "r²SCAN", "program": "dft", "energy_above_hull_meV_per_atom": 101, "magnetic_order": "none"}, "notes_on_the_results": {"notes": ["The plasma frequency is 4.40 eV along a, 4.30 along b and 3.12 along c, with a root mean square of 3.98. On their own k-mesh, these sums have 0.20 states per eV and atom at the Fermi level.", "The resistivity times λ is 23.1 × 10⁻¹⁶ Ω m² along a, 24.3 along b and 36.6 along c, with a harmonic mean of 26.8."]}, "run_times": {"this_property": ["r²SCAN single point with band energies, 8 runs (12 atoms, 196 k-points): from 8 s (bands at 75 k-points) to 34 s (bands at 320 k-points) on 16 vCPUs (AMD EPYC), summing to 2.6 min.", "BoltzTraP2, band interpolation and Boltzmann transport, 4 runs (12 atoms, 6 bands): from 7 s (75 irreducible k-points) to 13 s (399 irreducible k-points) on 4 vCPUs (AMD EPYC), summing to 39 s.", "Together these used 45 vCPU-minutes."]}}